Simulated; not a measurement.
{"formula": "K3Sb2Cl9", "space_group": "P-3m1", "property": "refractive index and optical absorption", "method": {"name": "r²SCAN+rVV10 by independent particles, moved to HSE06's gap, without excitons, local fields, phonons or spin–orbit coupling", "program": "dft", "known_error": "In our tests on 54 crystals with direct gaps over 1.2 eV, it missed the refractive index measured below the gap by 3% on average, while Abbe numbers were about a quarter too high, and absorption near the edge was often only half the measured."}, "notes": ["If p, d or f levels of Sb form a band edge, spin–orbit coupling mixes them, which can shrink the spread between polarisations.", "The onsets share the error of HSE06's gap. In our tests on 31 oxides and halides of Zn, Cd, Ga, In, Ge, Sn or Sb, HSE06's gap was nearly always narrower than the measured one, by 0.55 eV on average.", "The remaining notes are on the crystal's structure and ground state.", "The gap of a halide in r²SCAN+rVV10 is typically 25 to 35% too narrow, by our tests.", "With spin–orbit coupling a gap in r²SCAN+rVV10 is usually too narrow, so it needn't be nearer the real one than the gap without."], "caution": "Some of these results are doubtful; see the notes after them.", "values": {"refractive_index_at_long_wavelengths": 2.0, "electronic_permittivity": 3.99, "refractive_index_at_589_nm": 2.14, "birefringence_at_long_wavelengths": 0.014, "birefringence_at_589_nm": 0.002, "abbe_number": 7.2, "onset_of_direct_absorption_at_1_per_μm_eV": 2.92, "onset_above_band_gap_eV": 0.16, "onset_of_direct_absorption_at_10_per_μm_eV": 3.13, "direct_absorption_at_589_nm_per_μm": 0, "efficiency_of_an_ideal_solar_cell_0.5_μm_thick_by_direct_absorption_percent": 5.1}, "structure": {"cell": {"a": 7.291, "c": 9.137}, "sites": [["K", "1a", 0, 0, 0], ["K", "2d", "1/3", "2/3", 0.349], ["Sb", "2d", "1/3", "2/3", 0.8065], ["Cl", "3e", 0.5, 0, 0], ["Cl", "6i", 0.1674, 0.8326, 0.6559]], "relaxed_in": "r²SCAN+rVV10", "starting_structure": "a calculated one from the Open Quantum Materials Database"}, "ground_state": {"method": "r²SCAN+rVV10", "program": "dft", "energy_above_hull_meV_per_atom": 55, "magnetic_order": "none"}, "notes_on_the_results": {"notes": ["Every transition is moved up by 0.45 eV, which makes the least direct gap 2.89 eV, as in HSE06. The band gap in HSE06 is 2.76 eV, and without phonons nothing is absorbed between the two.", "The transition across r²SCAN+rVV10's least direct gap, at Γ, is allowed: its Kane energy 2|p|²/m is 2.37 eV, as a mean over polarisations (0.00 across c and 7.1 along c).", "Some polarisation reaches 1 per μm at 2.89 eV, and at 3.07 eV all of them do, a spread of 0.18 eV. By axis, it is first reached at 3.07 eV across c and 2.89 eV along c.", "Up to 10 eV, the mean ε₂, smoothed by 0.1 eV, has peaks of 4.4 at 3.8 eV, 2.2 at 5.0 eV, 4.2 at 6.4 eV and 5.1 at 9.7 eV.", "Sunlight (AM1.5G) offers 3.4 mA/cm² above the band gap of 2.76 eV, of which a film 500 nm thick on a mirror, with no reflection at its front, absorbs 2.3 by direct transitions. With only the radiative loss of a perfect absorber with that gap, a film's efficiency would be 5.1%.", "Spin–orbit coupling, which is left out, narrows the least direct gap by 0.20 eV, and may move the onsets by as much. The Abbe number would be lower, with the edge so near to blue light.", "The remaining notes are on the crystal's structure and ground state.", "Another structure of this formula, one built by analogy in space group P321, lies 10 meV per atom below the crystal."]}, "run_times": {"this_property": ["HSE06 single point with band energies (14 atoms, 36 k-points, bands at 3 k-points): 51 s on 16 vCPUs (Intel Xeon).", "r²SCAN+rVV10 single point with independent-particle optics (14 atoms, 48 k-points, 134 bands, k·p interpolation between the k-points): 1.8 min on 4 vCPUs (Intel Xeon).", "r²SCAN+rVV10 single point with independent-particle optics (14 atoms, 48 k-points, 1 k-point for the optics, 27 empty bands): 36 s on 4 vCPUs (Intel Xeon).", "Together these used 23 vCPU-minutes."]}}